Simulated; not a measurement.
{"formula": "Rb3HoTm2S6", "space_group": "C2/m", "property": "effective masses", "method": {"name": "r²SCAN+rVV10 without spin–orbit coupling or phonons, as the bare bands' conductivity masses, averaged over each edge's carriers at 300 K", "program": "Our DFT code and BoltzTraP2 26.3.1", "known_error": "We have no test with 4f electrons in the core, and in our tests against HSE06 with spin–orbit coupling, r²SCAN's mean masses were 8% off for the electrons of 12 semiconductors and 13% off for the holes of nine, which were mostly too light."}, "notes": ["A carrier's mass is the harmonic mean over directions.", "The distance to the next band is the least at one k-point, among the states within 0.1 eV of the edge.", "Real 4f levels, which are left out, can lie within the gap, and then take the place of a band edge.", "Spin–orbit coupling splits a degenerate valence top, and can make the holes' density-of-states mass lighter.", "Coordinates of k are in the reciprocal axes of the conventional cell.", "The remaining notes are on the crystal's structure and ground state.", "Ho and Tm are calculated as trivalent, with their 4f electrons held in the core, so those moments and levels are left out. Their PAW files are pslibrary's, regenerated with an added f projector that was set by agreement with VASP.", "Tm's empty 4f level may really lie below the conduction band, and narrow the gap.", "The gap in r²SCAN+rVV10 is usually too narrow, unless a real 4f level lies inside it."], "structure": {"cell": {"a": 6.912, "b": 11.971, "c": 7.943, "beta": 106.87}, "sites": [["Rb", "2a", 0, 0, 0], ["Rb", "4g", 0, 0.3338, 0], ["Ho", "2d", 0, 0.5, 0.5], ["Tm", "4h", 0, 0.1667, 0.5], ["S", "4i", 0.2283, 0, 0.6916], ["S", "8j", 0.2318, 0.3322, 0.6918]], "relaxed_in": "r²SCAN+rVV10", "starting_structure": "a calculated one from the Alexandria database"}, "values": {"electron_mass_mₑ": 0.52, "electron_masses_by_direction_mₑ": {"along a": 0.47, "along b": 0.47, "normal to the ab plane": 0.65}, "electron_density_of_states_mass_mₑ": 1.3, "effective_density_of_conduction_states_at_300_K_per_cm3": 3.7e+19, "conduction_bottom_at": "zone-boundary point k = (0, 1, 0)", "distance_to_the_next_conduction_band_eV": 0.53, "hole_mass_mₑ": 0.88, "hole_masses_by_direction_mₑ": {"along b": 0.63, "along a": 0.63, "normal to the ab plane": 4.7}, "hole_density_of_states_mass_mₑ": 1.7, "effective_density_of_valence_states_at_300_K_per_cm3": 5.7e+19, "valence_top_at": "Γ", "distance_to_the_next_valence_band_eV": 0.0}, "ground_state": {"method": "r²SCAN+rVV10", "program": "our DFT code", "energy_above_hull_meV_per_atom": 0, "magnetic_order_without_4f_moments": "none"}, "notes_on_the_results": {"notes": ["Two bands meet at the valence top, to within 5 meV."]}, "run_times": {"this_property": ["Our DFT code, r²SCAN+rVV10 single point with band energies, 6 runs (12 atoms, 30 k-points): from 9 s (bands at 55 k-points) to 33 s (bands at 320 k-points) on 16 vCPUs, summing to 1.8 min.", "BoltzTraP2, band interpolation and Boltzmann transport (12 atoms, 6 bands, 657 irreducible k-points): 24 s on 4 vCPUs (AMD EPYC).", "Together these used 30 vCPU-minutes."]}}